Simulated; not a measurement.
{"capacitor": "A film of tetragonal (P4mm) PbTiO₃ (001), 17 cation planes thick, ending in PbO, at −1% strain, between Pt(001) electrodes", "model": "It's a periodic stack at 0 K, which starts as one domain with abrupt, coherent interfaces, though the search may move their outermost anions. One slab of the electrode joins the film's top to the next image's bottom, which shorts the capacitor. The cell's area is 14.7 Å², each plane has 1 of the film's cations, and the electrodes are strained onto it. The strain is biaxial, and counted from the stress-free polar bulk. Below, the bulk is a crystal that is held at the film's lattice in the plane, and relaxed across it. All but three planes at each face of the film move sideways as one, so in its middle the octahedra can't tilt, nor the film polarise in its plane. Each electrode is centred on the fourfold axis of a simple perovskite's cell, and the stack is held to whatever symmetry it has.", "method": "Plane-wave PAW DFT in VASP 6.6.1 at 520 eV, with 6 irreducible k-points, Gaussian smearing of 0.15 eV and no spin. For each face the learned potential PET-MAD proposed structures, from the registries that keep a simple perovskite's fourfold axis, at one orientation of the electrode. The whole stack's atoms and its third cell vector were then relaxed in r²SCAN+rVV10, with PET-MAD proposing the steps. Every other method is a single point on that structure. A barrier is the distance from the Fermi level to the film's band edge, extrapolated to its outermost cations along the straight line of the electrostatic potential at its middle's atoms, whose slope is the field. In a polar (001) fluorite that line is fitted with a tail from each face, which falls to 31% a plane, so its field is the one that the middle would have without the faces' distortions. r²SCAN+rVV10's edges are those of a crystal that repeats the film's middle, on a Γ-centred mesh and without spin–orbit coupling. Each other method's edges are those, moved by its difference from r²SCAN+rVV10 in the bulk. r²SCAN+rVV10, PBEsol, LDA and RPBE, whose gaps are too small, are each self-consistent in the whole stack, as is TASK, whose gap is wider. The values with HSE06's edges keep r²SCAN+rVV10's potential and Fermi level in the stack. HSE06's shift of the bulk's edges is calculated with the PAW file Pb_d, and everything else with Pb_d_GW. The polarisation is the Berry phase of the crystal that repeats the middle, and the displacement field adds the electrons' response to the film's field, by PBEsol's optical permittivity. A layer's offset is null where it lacks a fifth or more of the bulk's anions. A contact is a pair within 1.2 times the sum of its covalent radii, and isn't a bond where anions lie between two metals.", "known_errors": "These ideal interfaces miss our marks against measured ones, which are rough, oxidised and full of defects. Our 52 barriers with HSE06's edges are a mean of 0.6 eV (28%) off, counting three that we couldn't calculate as wholly wrong, and their changes between electrodes 0.47 eV (94%), with 71% of signs right. In GaN the Fermi level always came out too near the valence band, by up to 1.2 eV. In our own tests, HSE06 in the whole stack differed from its edges alone by a mean of 0.15 eV, and by up to 0.7 (25%). An electrode twice as thick moved two stacks' barriers by up to 0.07 eV (3%), and Quantum ESPRESSO matched VASP's PBEsol barriers to a mean of 0.01 eV (under 1%). The barriers' changes on switching also miss our mark. Eight are a mean of 0.7 eV (130%) from measured ones, which is worse than guessing no change. SrRuO₃'s screening length on BaTiO₃ is 2.1 and 3.4 times two measured ones. An electrode twice as thick moved two stacks' changes by 0.05 eV (14 and 10%). Faces of nearly the same energy can have very different barriers, and the search can miss a lower one. Between HfO₂, Hf₀.₅Zr₀.₅O₂ and ZrO₂ on one electrode, beyond the usual shift between those films, 30% of the barriers differed by over 0.25 eV (14% of their mean), and the worst by 2.5 eV, which can reverse the change on switching. So such a difference may come from the face that was found, and not from the film or electrode.", "numerical_checks": "The relaxation took 8 DFT points, and left a largest force of 0.038 eV/Å. A single point with spin ended with no moment over 0.05 µB. A finer k-mesh moves PBEsol's barriers by up to 0.046 eV (2.7% of its gap), and the voltage across the film from -0.385 to -0.405 V (by 5%).", "the_film's_bulk": {"lattice": "held at the film's in the plane", "atoms_in_its_cell": 5, "that_cell's_r²SCAN+rVV10_edges_A": [3.84, 3.84, 4.298], "angles_deg": [90.0, 90.0, 90.0], "gaps_eV": {"r²SCAN+rVV10": 2.06, "PBEsol": 1.71, "LDA": 1.65, "RPBE": 1.8, "TASK": 2.57, "HSE06": 2.97}, "the_polar_phase's_r²SCAN+rVV10_polarisation_across_the_film_uC_per_cm2": 101.3, "its_PBEsol_optical_permittivity": 6.59}, "the_electrodes": {"crystal": "fcc Pt", "face": "Pt(001)", "r²SCAN+rVV10_bulk_a_b_c_A": [3.935, 3.935, 3.935], "principal_strains_to_fit_the_film_percent": [-2.4, -2.4], "atomic_planes": 5, "atoms_in_its_first_plane": {"Pt": 2}}, "on_switching": {"about": "The downward state is the upward one inverted. Each electrode keeps one registry in both polarities, but its bonding can change. The effective screening length is ε₀ times the barrier's change over the displacement field's, and is negative where that bonding outweighs the imperfect screening.", "either_electrode": {"electron_barrier_with_the_polarisation_pointing_away_less_towards_it_eV": {"r²SCAN+rVV10": 0.43, "PBEsol": 0.38, "LDA": 0.41, "RPBE": 0.42, "TASK": 0.56, "the_methods_agree_in_sign": "yes", "PBEsol_on_a_finer_k-mesh": 0.4}, "r²SCAN+rVV10_effective_screening_length_A": 0.02}}, "polarised_upwards": {"outcome": "It stays polar, with 96% of the bulk's polarisation across its middle.", "between_the_outermost_cation_planes_A": 34.26, "barriers_at_the_bottom_and_top_eV": {"HSE06's edges on r²SCAN+rVV10's line-up": {"for_electrons": [1.93, 1.51], "for_holes": [1.02, 1.45]}, "r²SCAN+rVV10": {"for_electrons": [1.4, 0.97], "for_holes": [0.65, 1.08]}, "PBEsol": {"for_electrons": [1.17, 0.79], "for_holes": [0.53, 0.91]}, "LDA": {"for_electrons": [1.12, 0.71], "for_holes": [0.52, 0.93]}, "RPBE": {"for_electrons": [1.22, 0.8], "for_holes": [0.57, 0.99]}, "TASK": {"for_electrons": [1.71, 1.15], "for_holes": [0.86, 1.41]}, "PBEsol_on_a_finer_k-mesh": {"for_electrons": [1.22, 0.81], "for_holes": [0.48, 0.89]}}, "upward_field_in_the_film_MV_per_cm": {"r²SCAN+rVV10": -1.2, "PBEsol": -1.1, "LDA": -1.2, "RPBE": -1.2, "TASK": -1.6}, "r²SCAN+rVV10_in_the_middle": {"upward_polarisation_of_its_structure_at_no_field_uC_per_cm2": 97.5, "upward_displacement_field_uC_per_cm2": 96.8, "strain_across_the_film_percent": -0.5}, "r²SCAN+rVV10_cation_planes_from_the_bottom": {"height_A": [0.0, 1.99, 4.27, 6.26, 8.54, 10.53, 12.82, 14.81, 17.09, 19.08, 21.37, 23.36, 25.64, 27.63, 29.93, 31.93, 34.26], "cations'_offset_above_their_layer's_anions_A": [0.5, 0.37, 0.51, 0.38, 0.51, 0.38, 0.51, 0.38, 0.52, 0.38, 0.52, 0.38, 0.51, 0.38, 0.53, 0.39, 0.55], "that_offset_in_the_bulk_A": [0.55, 0.39, 0.55, 0.39, 0.55, 0.39, 0.55, 0.39, 0.55, 0.39, 0.55, 0.39, 0.55, 0.39, 0.55, 0.39, 0.55], "states_at_the_Fermi_level_per_eV_and_cation": [0.14, 0.032, 0.0047, 0.001, 0.00013, 3e-05, 6e-06, 1.3e-06, 6.2e-07, 7.1e-07, 3.1e-06, 1.5e-05, 4.8e-05, 0.00037, 0.0014, 0.0089, 0.062], "cations'_mean_Bader_charge_e": [1.44, 2.28, 1.43, 2.28, 1.43, 2.28, 1.43, 2.28, 1.43, 2.28, 1.43, 2.28, 1.43, 2.28, 1.43, 2.28, 1.14]}, "r²SCAN+rVV10_interfaces": {"bottom": {"outermost_cations_to_the_electrode's_first_plane_A": 2.62, "that_plane's_buckling_A": 0.3, "outermost_non-metals'_heights_beyond_those_cations_A": {"O": [0.5]}, "contacts_from_the_film_to_the_electrode": [{"pair": "O–Pt", "per_nm2": 6.8, "shortest_and_mean_A": [1.98, 1.98]}, {"pair": "Pb–Pt", "per_nm2": 6.8, "shortest_and_mean_A": [2.77, 2.77]}], "Bader_charge_of_the_electrode's_nearer_half_e_per_nm2": 0.92, "outermost_non-metals'_mean_Bader_charges_e": {"O": -1.04}, "search": "Of 4 structures relaxed on PET-MAD, no other was distinct and low enough to try in DFT."}, "top": {"outermost_cations_to_the_electrode's_first_plane_A": 2.69, "that_plane's_buckling_A": 0.09, "outermost_non-metals'_heights_beyond_those_cations_A": {"O": [-0.55]}, "contacts_from_the_film_to_the_electrode": [{"pair": "Pb–Pt", "per_nm2": 6.8, "shortest_and_mean_A": [2.65, 2.65]}], "Bader_charge_of_the_electrode's_nearer_half_e_per_nm2": -2.27, "outermost_non-metals'_mean_Bader_charges_e": {"O": -1.16}, "search": "Of 4 structures relaxed on PET-MAD, no other was distinct and low enough to try in DFT."}}, "r²SCAN+rVV10_structure": {"formula": "Pb9O25Ti8Pt10", "cell_A": [[3.84, 0.0, 0.0], [0.0, 3.84, 0.0], [0.0, 0.0, 47.752]], "atoms_x_y_z_A": "Pt 1.92 0.00 -4.69; Pt 0.00 1.92 -4.69; Pt 0.00 0.00 -2.77; Pt 1.92 1.92 -2.47; O 1.92 1.92 -0.50; Pb 0.00 0.00 0.00; O 1.92 0.00 1.62; O 0.00 1.92 1.62; Ti 1.92 1.92 1.99; O 1.92 1.92 3.76; Pb 0.00 0.00 4.27; O 1.92 0.00 5.88; O 0.00 1.92 5.88; Ti 1.92 1.92 6.26; O 1.92 1.92 8.03; Pb 0.00 0.00 8.54; O 1.92 0.00 10.16; O 0.00 1.92 10.16; Ti 1.92 1.92 10.53; O 1.92 1.92 12.30; Pb 0.00 0.00 12.82; O 1.92 0.00 14.43; O 0.00 1.92 14.43; Ti 1.92 1.92 14.81; O 1.92 1.92 16.57; Pb 0.00 0.00 17.09; O 1.92 0.00 18.71; O 0.00 1.92 18.71; Ti 1.92 1.92 19.08; O 1.92 1.92 20.85; Pb 0.00 0.00 21.37; O 1.92 0.00 22.98; O 0.00 1.92 22.98; Ti 1.92 1.92 23.36; O 1.92 1.92 25.13; Pb 0.00 0.00 25.64; O 1.92 0.00 27.26; O 0.00 1.92 27.26; Ti 1.92 1.92 27.63; O 1.92 1.92 29.40; Pb 0.00 0.00 29.93; O 1.92 0.00 31.54; O 0.00 1.92 31.54; Ti 1.92 1.92 31.93; O 1.92 1.92 33.71; Pb 0.00 0.00 34.26; Pt 0.00 0.00 36.91; Pt 1.92 1.92 36.99; Pt 1.92 0.00 38.98; Pt 0.00 1.92 38.98; Pt 1.92 1.92 40.97; Pt 0.00 0.00 41.07"}}, "run_times": ["r²SCAN+rVV10 relaxation of the film's bulk crystal in VASP, 2 runs (5 atoms): 449 to 538 s each on 32 vCPUs (AMD EPYC).", "r²SCAN+rVV10, PBEsol, LDA, RPBE, TASK band edges of the film's bulk crystal in VASP (5 atoms): 78 s on 32 vCPUs (AMD EPYC).", "r²SCAN+rVV10, HSE06 band edges of the film's bulk crystal in VASP (5 atoms): 762 s on 32 vCPUs (AMD EPYC).", "r²SCAN+rVV10 Berry phases and PBEsol optical permittivity of the film's bulk crystal in VASP (5 atoms): 833 s on 32 vCPUs (AMD EPYC).", "r²SCAN+rVV10 relaxation of an electrode's bulk crystal in VASP (4 atoms): 309 s on 16 vCPUs (AMD EPYC).", "search for an interface's structure with the learned potential PET-MAD, 2 runs (27 atoms): 22 to 32 s each on 8 vCPUs (AMD EPYC).", "first relaxation of a capacitor with the learned potential PET-MAD (52 atoms): 13 s on 8 vCPUs (AMD EPYC).", "r²SCAN+rVV10 relaxation of a capacitor in VASP, with steps from PET-MAD (52 atoms): 2,163 s on 32 vCPUs (AMD EPYC).", "r²SCAN+rVV10 single point of a capacitor in VASP, with Bader charges by critic2 (52 atoms): 269 s on 32 vCPUs (AMD EPYC).", "PBEsol, LDA, RPBE single points of a capacitor in VASP (52 atoms): 464 s on 32 vCPUs (AMD EPYC).", "PBEsol single point of a capacitor in VASP (52 atoms): 367 s on 32 vCPUs (AMD EPYC).", "r²SCAN+rVV10 single point of a capacitor with spin in VASP (52 atoms): 869 s on 32 vCPUs (AMD EPYC).", "TASK single point of a capacitor in VASP (52 atoms): 264 s on 32 vCPUs (AMD EPYC).", "r²SCAN+rVV10 band edges and Berry phase of a crystal that repeats the film's middle in VASP (5 atoms): 154 s on 32 vCPUs (AMD EPYC)."]}